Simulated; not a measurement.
{"formula": "BaLaGa3O7", "space_group": "Cmm2", "property": "large polarons", "method": {"name": "r²SCAN, by Fröhlich's model and Feynman's solution of it, from the band masses, the Born charges and the vibrations at Γ", "program": "dft", "known_error": "In our tests on six simple semiconductors and halides, the electrons' coupling lay within 20% of the value that follows from measurements in five (listed by Devreese, arXiv:cond-mat/0004497) and was half of it in CuCl (whose measured phonon we took from memory), and holes, edges of d or f bands and compounds of Pb, Bi or Po weren't tested."}, "notes": ["Masses are in electron masses, at the polar phonons' energy from each band edge, and α is the Fröhlich coupling. The model leaves out short-range forces, which can trap a carrier whatever its α.", "Here k is in the reciprocal vectors of the cell that is given.", "The remaining notes are on the crystal's structure and ground state.", "The gap in r²SCAN is typically 20 to 30% too narrow, by our tests."], "caution": "Some of these results are doubtful; see the notes after them.", "values": {"electron_frohlich_coupling": 2.13, "electron_polaron_binding_meV": 115, "electron_polaron_mass_m_e": 0.59, "hole_frohlich_coupling": null, "hole_polaron_binding_meV": null, "hole_polaron_mass_m_e": null, "mean_longitudinal_polar_phonon_meV": 53}, "structure": {"cell": {"a": 11.473, "b": 11.628, "c": 5.42}, "sites": [["Ba", "4e", 0, 0.1625, 0], ["La", "4d", 0.3384, 0, 0.0168], ["Ga", "4c", 0.25, 0.25, 0.498], ["Ga", "4d", 0.1488, 0, 0.4743], ["Ga", "4e", 0, 0.3609, 0.5368], ["O", "2a", 0, 0, 0.3565], ["O", "2b", 0, 0.5, 0.7061], ["O", "4d", 0.1596, 0, 0.8051], ["O", "4e", 0, 0.3748, 0.2037], ["O", "8f", 0.1274, 0.2955, 0.6927], ["O", "8f", 0.2166, 0.123, 0.3021]], "relaxed_in": "r²SCAN", "starting_structure": "a calculated one from the Alexandria database"}, "ground_state": {"method": "r²SCAN", "program": "dft", "energy_above_hull_meV_per_atom": 0, "magnetic_order": "none"}, "notes_on_the_results": {"notes": ["ε∞ is 3.46 and ε₀ is 11.7, and 1/ε∞ − 1/ε₀, as a mean over directions, is 0.203. The longitudinal polar modes that screen most lie between 22 and 90 meV. One mean stands for them only roughly.", "Electrons, at Γ: the conductivity mass is 0.39, and α uses ⟨√m⟩² = 0.39. Summed over the polar modes, α is 2.13, and with a mean phonon of 53 meV the length √(ħ/2mω) is 13.6 Å. The polaron is bound by 115 meV, and its mass is 0.59.", "Holes, at the zone-boundary point k = (0.5, 0.5, 0): the conductivity mass is 5.7, and α uses ⟨√m⟩² = 8.0. Summed over the polar modes, α is 9.60, and with a mean phonon of 53 meV the length √(ħ/2mω) is 3.0 Å. The polaron is bound by 667 meV, and its mass is 1700. With the band's anisotropy, the coupling is taken to add to the polaron's mass as α = 12.15 would in a round band. By direction and band, the masses run from about 3.0 to 33 or more, so one mass stands for them only roughly. The polaron's binding and mass are unsure, since so strongly coupled a carrier may well trap itself and hop, which a large polaron's model doesn't describe. None of these numbers for the holes counts as a value, since in r²SCAN another valley at Γ, or a flat stretch of the band, lies within 0.05 eV of their edge, and the model leaves that out."]}, "run_times": {"this_property": ["r²SCAN DFPT Γ-point phonons, permittivity and Born charges with their ground state (24 atoms, 24 k-points, further k-points of its own for the field's response): 6.0 min on 4 vCPUs (Intel Xeon Platinum 8488C).", "r²SCAN single point with band energies, 2 runs (24 atoms, 24 k-points): 31 s (bands at 91 k-points) and 39 s (bands at 56 k-points) on 16 vCPUs (Intel Xeon).", "r²SCAN single point with band energies, 3 runs (24 atoms, 24 k-points): from 23 s (bands at 8 k-points) to 44 s (bands at 13 k-points) on 4 vCPUs (Intel Xeon), summing to 1.7 min.", "Together these used 49 vCPU-minutes."]}}